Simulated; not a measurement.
{"material": "amorphous Ti₀.₇Be₀.₃O₁.₇ on Si", "family": "amorphous insulators on silicon, germanium and other cubic channels", "design": {"channel": "Si", "host": "Ti", "guest": "Be", "share": 0.3, "nitrogen": 0}, "what": "one periodic stack of amorphous Ti₀.₇Be₀.₃O₁.₇ and Si(001), with two interfaces", "formula": "Be14Ti32O94Si88", "method": "A stack is periodic, with two abrupt interfaces on Si(001), and has no native oxide, interlayer, hydrogen or fixed charge. The insulator has just enough extra anions to take the electrons of the faces' cut bonds. The insulator was melted and quenched between the faces by the learned potential PET-MAD, with every mass set to 25 u, under restraints that keep the channel whole, its back bonds free of anions, the anions apart and the film unpolarised. Then r²SCAN relaxed it for up to about eight steps at one k-point, with the channel's inner planes held, and lined up the two sides by the potentials at their atoms. The insulator's edges are medians over 6 cells of the glass alone, which PET-MAD quenched and r²SCAN relaxed. They are from PBE0 with 1/ε∞ of exact exchange, in one snapshot of PET-MAD's zero-point and 300 K vibrations. The channel's edges are HSE06's at r²SCAN's lattice, with the valence edge raised as spin–orbit coupling raises r²SCAN's. The code is our DFT code, but for the channel's lattice and spin–orbit shift and the glass's ε∞, which are VASP's.", "check_against_measurements": {"summary": "This method failed its check, against internal photoemission from one group on 12 channels and photoemission from seven groups on silicon. Between channels, a change in the insulator's conduction edge over the channel's valence edge was 0.68 eV off (root mean square), where 0.5 was allowed and predicting no change gives 0.70. A change of insulator was 0.69 eV off for electrons, against 0.64, and 0.87 for holes, against 0.92. Without silica, both were about twice as far off as predicting no change. Against internal photoemission, the conduction edges of insulators other than silica lay 0.5 eV too low on silicon, on average, and 0.5 eV too high on germanium. Barriers for holes were 0.7 eV too high on average, and Al₂O₃'s and HfO₂'s on silicon 0.9 to 2.3 eV too high. Nine of the alloy channels weren't compared, SiGe among them. The channel's gap, which the barrier for electrons subtracts, is unchecked, as are the density, the permittivity and the bonds.", "properties": {}}, "caveats": ["The potential feels no long-range field, and it sets where the ions near the interface end up, and so the interface's dipole. Melting eight pairs again in r²SCAN moved their mean barriers by up to 0.7 eV, and the standard errors leave that out.", "A stack has a gap if r²SCAN gives it over 0.3 eV at its one k-point. The others are averaged in, and the mean is unsound if they are the majority.", "By our own rule, a cell is partly crystallised if its cations' strongest Bragg peak is over half a perfect crystal's. Glassy ones have 0.15 to 0.4 of it, and some lie between.", "The hybrid's gaps of these glasses can miss those of real films by about 2 eV either way. Silica's is 9.9 eV against a measured 8.9 (Afanas'ev and Stesmans, 2000)."], "against_photoemission": "This very pair wasn't compared. In the check's TiO₂ on Si, the barrier for holes is 1.13 eV above one group's measured value. This design may miss by another amount.", "this_stack": {"electron_barrier_ev": null, "hole_barrier_ev": null, "r2scan_gap_at_one_k_point_ev": 0.104}, "mean_of_all_stacks": {"electron_barrier_ev": null, "hole_barrier_ev": null, "percent_with_a_gap": 20.0}, "partly_crystallised": false, "strongest_bragg_peak_of_the_cations": 0.235, "mean_atom_of_the_channel_faces": {"bonds_to_insulator_anions": 2.0, "bonds_to_insulator_cations": 0.0, "bonds_along_the_face": 0.0, "share_with_under_four_bonds": 0.0}, "largest_force_left_ev_angstrom": 0.046, "quench_ps": 14.4, "structure_from_learned_potential": {"lattice_angstrom": [[10.88, 0.0, 0.0], [0.0, 10.88, 0.0], [0.0, 0.0, 30.413]], "sites_fractional": [["Si", 0.0275, 0.0091, 0.4441], ["Si", 0.2199, 0.2289, 0.4467], ["Si", 0.0201, 0.5214, 0.4439], ["Si", 0.2323, 0.7218, 0.4479], ["Si", 0.5222, 0.0147, 0.4498], ["Si", 0.7351, 0.2171, 0.4526], ["Si", 0.5167, 0.5097, 0.4428], ["Si", 0.7182, 0.726, 0.4515], ["Si", 0.1224, 0.374, 0.4005], ["Si", 0.3766, 0.1248, 0.4059], ["Si", 0.134, 0.8683, 0.4012], ["Si", 0.3722, 0.6192, 0.4009], ["Si", 0.6336, 0.3649, 0.4047], ["Si", 0.8753, 0.1175, 0.4041], ["Si", 0.6244, 0.8733, 0.4035], ["Si", 0.8727, 0.6323, 0.4047], ["Si", 0.9948, 0.2475, 0.3581], ["Si", 0.2551, 0.0006, 0.3584], ["Si", 0.9981, 0.7517, 0.358], ["Si", 0.2492, 0.4961, 0.3564], ["Si", 0.4997, 0.2494, 0.3593], ["Si", 0.7496, 0.9964, 0.3583], ["Si", 0.4979, 0.7503, 0.3582], ["Si", 0.7528, 0.4993, 0.3596], ["Si", 0.125, 0.125, 0.313], ["Si", 0.375, 0.375, 0.313], ["Si", 0.125, 0.625, 0.313], ["Si", 0.375, 0.875, 0.313], ["Si", 0.625, 0.125, 0.313], ["Si", 0.875, 0.375, 0.313], ["Si", 0.625, 0.625, 0.313], ["Si", 0.875, 0.875, 0.313], ["Si", 0.0, 0.0, 0.2683], ["Si", 0.25, 0.25, 0.2683], ["Si", 0.0, 0.5, 0.2683], ["Si", 0.25, 0.75, 0.2683], ["Si", 0.5, 0.0, 0.2683], ["Si", 0.75, 0.25, 0.2683], ["Si", 0.5, 0.5, 0.2683], ["Si", 0.75, 0.75, 0.2683], ["Si", 0.125, 0.375, 0.2236], ["Si", 0.375, 0.125, 0.2236], ["Si", 0.125, 0.875, 0.2236], ["Si", 0.375, 0.625, 0.2236], ["Si", 0.625, 0.375, 0.2236], ["Si", 0.875, 0.125, 0.2236], ["Si", 0.625, 0.875, 0.2236], ["Si", 0.875, 0.625, 0.2236], ["Si", 0.0, 0.25, 0.1789], ["Si", 0.25, 0.0, 0.1789], ["Si", 0.0, 0.75, 0.1789], ["Si", 0.25, 0.5, 0.1789], ["Si", 0.5, 0.25, 0.1789], ["Si", 0.75, 0.0, 0.1789], ["Si", 0.5, 0.75, 0.1789], ["Si", 0.75, 0.5, 0.1789], ["Si", 0.125, 0.125, 0.1341], ["Si", 0.375, 0.375, 0.1341], ["Si", 0.125, 0.625, 0.1341], ["Si", 0.375, 0.875, 0.1341], ["Si", 0.625, 0.125, 0.1341], ["Si", 0.875, 0.375, 0.1341], ["Si", 0.625, 0.625, 0.1341], ["Si", 0.875, 0.875, 0.1341], ["Si", 1.0, 0.0029, 0.0881], ["Si", 0.2443, 0.2512, 0.0893], ["Si", 0.9987, 0.5031, 0.0887], ["Si", 0.2481, 0.7505, 0.0885], ["Si", 0.4974, 0.0043, 0.0891], ["Si", 0.7476, 0.2511, 0.0882], ["Si", 0.5051, 0.5006, 0.0894], ["Si", 0.7465, 0.7507, 0.0881], ["Si", 0.1206, 0.3762, 0.0437], ["Si", 0.3679, 0.1273, 0.0446], ["Si", 0.1215, 0.8743, 0.0427], ["Si", 0.385, 0.6306, 0.0461], ["Si", 0.6237, 0.3755, 0.0418], ["Si", 0.8761, 0.1317, 0.0429], ["Si", 0.6215, 0.8809, 0.0441], ["Si", 0.8726, 0.6247, 0.043], ["Si", 0.9745, 0.2786, 0.9958], ["Si", 0.2627, 0.9846, 0.999], ["Si", 0.9728, 0.7721, 0.9982], ["Si", 0.2772, 0.4829, 0.0069], ["Si", 0.471, 0.2706, 0.9998], ["Si", 0.7667, 0.9867, 0.0008], ["Si", 0.4768, 0.7814, 0.9979], ["Si", 0.7667, 0.4842, 0.9969], ["O", 0.0687, 0.5291, 0.5836], ["Be", 0.0614, 0.3824, 0.5782], ["O", 0.7952, 0.7898, 0.9078], ["O", 0.3627, 0.4746, 0.8864], ["Be", 0.9098, 0.347, 0.5091], ["Ti", 0.713, 0.3416, 0.8383], ["Ti", 0.4707, 0.619, 0.5803], ["O", 0.1352, 0.7844, 0.6346], ["O", 0.1152, 0.5664, 0.8868], ["Ti", 0.9692, 0.9206, 0.5463], ["O", 0.0278, 0.2249, 0.9502], ["Ti", 0.0065, 0.4663, 0.8485], ["O", 0.9564, 0.4508, 0.4836], ["O", 0.0005, 0.5606, 0.6803], ["O", 0.8585, 0.0394, 0.5617], ["O", 0.2565, 0.2963, 0.4932], ["Be", 0.2163, 0.4982, 0.5995], ["O", 0.4579, 0.2824, 0.559], ["O", 0.5017, 0.9845, 0.9007], ["Ti", 0.3912, 0.7182, 0.7805], ["Ti", 0.4465, 0.2334, 0.7885], ["Ti", 0.7976, 0.1492, 0.6756], ["O", 0.0059, 0.7386, 0.9472], ["O", 0.8006, 0.6836, 0.7452], ["O", 0.9925, 0.5747, 0.8038], ["Be", 0.4007, 0.0107, 0.6402], ["Be", 0.6497, 0.7475, 0.542], ["Ti", 0.3164, 0.0049, 0.725], ["O", 0.3097, 0.906, 0.6626], ["O", 0.8651, 0.8763, 0.9929], ["O", 0.7299, 0.9751, 0.8513], ["O", 0.243, 0.1542, 0.7014], ["Ti", 0.1888, 0.2059, 0.8175], ["Ti", 0.0297, 0.652, 0.6223], ["Ti", 0.8428, 0.6235, 0.6915], ["O", 0.1261, 0.6192, 0.4606], ["O", 0.7043, 0.9445, 0.753], ["O", 0.5246, 0.7484, 0.9491], ["O", 0.315, 0.0719, 0.7812], ["Ti", 0.0675, 0.0793, 0.7181], ["O", 0.8795, 0.3582, 0.8453], ["O", 0.6417, 0.2426, 0.6638], ["O", 0.0941, 0.2011, 0.7603], ["O", 0.6623, 0.2367, 0.8802], ["Ti", 0.3377, 0.4266, 0.8311], ["O", 0.3396, 0.2358, 0.8422], ["O", 0.6561, 0.1497, 0.5813], ["Ti", 0.6539, 0.9825, 0.6026], ["Ti", 0.8245, 0.2034, 0.571], ["Be", 0.9347, 0.8422, 0.9119], ["O", 0.524, 0.0706, 0.805], ["O", 0.328, 0.5226, 0.565], ["O", 0.7109, 0.832, 0.5824], ["O", 0.6097, 0.7874, 0.6855], ["O", 0.9791, 0.9333, 0.4869], ["Ti", 0.5825, 0.9231, 0.7075], ["Be", 0.5091, 0.2061, 0.6874], ["O", 0.8909, 0.7883, 0.6794], ["Ti", 0.4699, 0.8196, 0.8945], ["O", 0.1557, 0.9481, 0.7301], ["Ti", 0.7024, 0.5086, 0.6137], ["O", 0.7229, 0.4945, 0.6799], ["O", 0.4419, 0.898, 0.747], ["O", 0.8967, 0.5712, 0.89], ["O", 0.7125, 0.5502, 0.9528], ["Be", 0.8196, 0.7505, 0.5958], ["O", 0.191, 0.3456, 0.5985], ["O", 0.3048, 0.3146, 0.7674], ["O", 0.4987, 0.9663, 0.6068], ["O", 0.7014, 0.0056, 0.6616], ["O", 0.4164, 0.6955, 0.6276], ["O", 0.651, 0.6114, 0.5692], ["Ti", 0.0808, 0.0893, 0.9185], ["O", 0.8761, 0.1992, 0.6283], ["O", 0.1706, 0.3592, 0.6893], ["O", 0.626, 0.1186, 0.464], ["O", 0.0069, 0.7798, 0.868], ["O", 0.3171, 0.746, 0.9], ["O", 0.6011, 0.7471, 0.8685], ["O", 0.8376, 0.6282, 0.6234], ["O", 0.9675, 0.8554, 0.7724], ["O", 0.2062, 0.569, 0.6463], ["Be", 0.0111, 0.6582, 0.9035], ["O", 0.1511, 0.3745, 0.833], ["O", 0.8984, 0.0373, 0.7139], ["Ti", 0.8542, 0.8665, 0.7308], ["O", 0.5178, 0.2042, 0.9552], ["O", 0.6171, 0.6143, 0.455], ["O", 0.715, 0.0435, 0.9549], ["O", 0.1196, 0.1216, 0.4595], ["O", 0.4962, 0.7435, 0.5396], ["O", 0.8238, 0.273, 0.716], ["O", 0.3255, 0.5814, 0.8055], ["Be", 0.4188, 0.967, 0.7992], ["O", 0.1134, 0.9663, 0.5681], ["Ti", 0.6893, 0.0543, 0.8036], ["O", 0.288, 0.0934, 0.6182], ["O", 0.2961, 0.7739, 0.4908], ["Ti", 0.5624, 0.2917, 0.6061], ["O", 0.6835, 0.5212, 0.8507], ["O", 0.5487, 0.6645, 0.7757], ["O", 0.7158, 0.4575, 0.7703], ["Ti", 0.6042, 0.1098, 0.9173], ["O", 0.8705, 0.3817, 0.9824], ["O", 0.7367, 0.7698, 0.5012], ["Be", 0.2035, 0.2793, 0.7321], ["O", 0.9696, 0.9787, 0.9187], ["O", 0.4707, 0.9465, 0.492], ["O", 0.0669, 0.0642, 0.6545], ["O", 0.537, 0.2681, 0.7339], ["O", 0.7235, 0.2162, 0.7955], ["O", 0.1128, 0.1208, 0.8589], ["O", 0.728, 0.363, 0.5882], ["Ti", 0.6903, 0.612, 0.7969], ["Ti", 0.1655, 0.9671, 0.6255], ["Ti", 0.9536, 0.736, 0.8156], ["Ti", 0.6877, 0.3601, 0.7228], ["Ti", 0.3606, 0.3818, 0.5282], ["O", 0.9613, 0.309, 0.5548], ["O", 0.9511, 0.7724, 0.5781], ["O", 0.3086, 0.7036, 0.7225], ["Ti", 0.2586, 0.2479, 0.6455], ["O", 0.2261, 0.566, 0.9668], ["O", 0.7997, 0.2576, 0.4997], ["O", 0.21, 0.0376, 0.9531], ["O", 0.3714, 0.3781, 0.9869], ["O", 0.4585, 0.455, 0.4887], ["Ti", 0.2661, 0.594, 0.9101], ["O", 0.5039, 0.3706, 0.8154], ["O", 0.4654, 0.0623, 0.6867], ["O", 0.3679, 0.8821, 0.9883], ["O", 0.4207, 0.2772, 0.6496], ["O", 0.5368, 0.4679, 0.616], ["Be", 0.1282, 0.4884, 0.6796], ["Ti", 0.7399, 0.6286, 0.9005], ["Be", 0.4162, 0.8261, 0.5082], ["O", 0.7876, 0.7378, 0.8256], ["Ti", 0.2888, 0.7267, 0.6653], ["Be", 0.7241, 0.8351, 0.8646], ["O", 0.3966, 0.8405, 0.8237]]}, "structure_after_r2scan": {"lattice_angstrom": [[10.88, 0.0, 0.0], [0.0, 10.88, 0.0], [0.0, 0.0, 30.413]], "sites_fractional": [["Si", 0.0257, 0.0124, 0.4424], ["Si", 0.2162, 0.229, 0.4455], ["Si", 0.0212, 0.5229, 0.4443], ["Si", 0.2314, 0.7238, 0.448], ["Si", 0.5215, 0.0171, 0.4496], ["Si", 0.7327, 0.218, 0.4511], ["Si", 0.5202, 0.5143, 0.4426], ["Si", 0.7213, 0.7288, 0.4504], ["Si", 0.121, 0.3758, 0.4003], ["Si", 0.3755, 0.1259, 0.4062], ["Si", 0.1335, 0.8693, 0.4012], ["Si", 0.3724, 0.6212, 0.4017], ["Si", 0.6329, 0.367, 0.4045], ["Si", 0.8738, 0.1197, 0.4032], ["Si", 0.6239, 0.875, 0.4038], ["Si", 0.8739, 0.6327, 0.4048], ["Si", 0.9953, 0.2486, 0.3575], ["Si", 0.2549, 0.001, 0.3583], ["Si", 0.9985, 0.7519, 0.3578], ["Si", 0.2503, 0.4971, 0.3566], ["Si", 0.4992, 0.2496, 0.3592], ["Si", 0.7489, 0.9964, 0.3579], ["Si", 0.4985, 0.7508, 0.3583], ["Si", 0.7534, 0.5004, 0.3593], ["Si", 0.125, 0.125, 0.313], ["Si", 0.375, 0.375, 0.313], ["Si", 0.125, 0.625, 0.313], ["Si", 0.375, 0.875, 0.313], ["Si", 0.625, 0.125, 0.313], ["Si", 0.875, 0.375, 0.313], ["Si", 0.625, 0.625, 0.313], ["Si", 0.875, 0.875, 0.313], ["Si", 0.0, 0.0, 0.2683], ["Si", 0.25, 0.25, 0.2683], ["Si", 0.0, 0.5, 0.2683], ["Si", 0.25, 0.75, 0.2683], ["Si", 0.5, 0.0, 0.2683], ["Si", 0.75, 0.25, 0.2683], ["Si", 0.5, 0.5, 0.2683], ["Si", 0.75, 0.75, 0.2683], ["Si", 0.125, 0.375, 0.2236], ["Si", 0.375, 0.125, 0.2236], ["Si", 0.125, 0.875, 0.2236], ["Si", 0.375, 0.625, 0.2236], ["Si", 0.625, 0.375, 0.2236], ["Si", 0.875, 0.125, 0.2236], ["Si", 0.625, 0.875, 0.2236], ["Si", 0.875, 0.625, 0.2236], ["Si", 0.0, 0.25, 0.1789], ["Si", 0.25, 0.0, 0.1789], ["Si", 0.0, 0.75, 0.1789], ["Si", 0.25, 0.5, 0.1789], ["Si", 0.5, 0.25, 0.1789], ["Si", 0.75, 0.0, 0.1789], ["Si", 0.5, 0.75, 0.1789], ["Si", 0.75, 0.5, 0.1789], ["Si", 0.125, 0.125, 0.1341], ["Si", 0.375, 0.375, 0.1341], ["Si", 0.125, 0.625, 0.1341], ["Si", 0.375, 0.875, 0.1341], ["Si", 0.625, 0.125, 0.1341], ["Si", 0.875, 0.375, 0.1341], ["Si", 0.625, 0.625, 0.1341], ["Si", 0.875, 0.875, 0.1341], ["Si", 0.0019, 0.0006, 0.0883], ["Si", 0.245, 0.2505, 0.0893], ["Si", 0.9994, 0.5017, 0.0887], ["Si", 0.2473, 0.7505, 0.0894], ["Si", 0.4973, 0.0046, 0.0901], ["Si", 0.7488, 0.2503, 0.0886], ["Si", 0.5057, 0.4992, 0.0899], ["Si", 0.7487, 0.7492, 0.0888], ["Si", 0.1215, 0.3753, 0.0433], ["Si", 0.3677, 0.1241, 0.0449], ["Si", 0.1224, 0.8714, 0.0421], ["Si", 0.3814, 0.6278, 0.0479], ["Si", 0.6253, 0.3748, 0.0422], ["Si", 0.8778, 0.1296, 0.0439], ["Si", 0.6241, 0.8823, 0.0464], ["Si", 0.8728, 0.623, 0.0427], ["Si", 0.9759, 0.2743, 0.9972], ["Si", 0.2659, 0.9798, 0.9992], ["Si", 0.9729, 0.7692, 0.998], ["Si", 0.2782, 0.4813, 0.0067], ["Si", 0.4724, 0.2689, 0.0023], ["Si", 0.7694, 0.9849, 0.0024], ["Si", 0.4784, 0.7791, 0.0044], ["Si", 0.7693, 0.4807, 0.9972], ["O", 0.0653, 0.5269, 0.5811], ["Be", 0.0583, 0.3809, 0.5756], ["O", 0.7963, 0.782, 0.9068], ["O", 0.361, 0.4648, 0.8829], ["Be", 0.9096, 0.3473, 0.5078], ["Ti", 0.7094, 0.3329, 0.8369], ["Ti", 0.4696, 0.6182, 0.5759], ["O", 0.1335, 0.7817, 0.6299], ["O", 0.1184, 0.5656, 0.8843], ["Ti", 0.95, 0.9144, 0.5423], ["O", 0.0286, 0.2184, 0.9512], ["Ti", 0.0049, 0.4631, 0.8471], ["O", 0.9593, 0.4543, 0.4852], ["O", 0.9986, 0.5507, 0.6767], ["O", 0.8401, 0.0349, 0.5583], ["O", 0.252, 0.3006, 0.4918], ["Be", 0.2131, 0.496, 0.5968], ["O", 0.4493, 0.2817, 0.5581], ["O", 0.5093, 0.9809, 0.9043], ["Ti", 0.3872, 0.7052, 0.7741], ["Ti", 0.4447, 0.2166, 0.7868], ["Ti", 0.7945, 0.1429, 0.6713], ["O", 0.0056, 0.7337, 0.9468], ["O", 0.8048, 0.6736, 0.7436], ["O", 0.9913, 0.573, 0.8028], ["Be", 0.3989, 0.0061, 0.6346], ["Be", 0.6496, 0.7455, 0.5391], ["Ti", 0.3195, 0.9947, 0.7181], ["O", 0.3078, 0.902, 0.6568], ["O", 0.8654, 0.8737, 0.9921], ["O", 0.7309, 0.9621, 0.8477], ["O", 0.2446, 0.1483, 0.6977], ["Ti", 0.1816, 0.204, 0.8157], ["Ti", 0.0245, 0.6512, 0.6187], ["Ti", 0.8431, 0.6162, 0.6892], ["O", 0.1264, 0.6209, 0.4618], ["O", 0.705, 0.9404, 0.7475], ["O", 0.5375, 0.7383, 0.9572], ["O", 0.318, 0.0592, 0.7738], ["Ti", 0.0688, 0.0748, 0.7137], ["O", 0.8775, 0.3565, 0.8425], ["O", 0.6384, 0.2382, 0.6612], ["O", 0.0954, 0.1929, 0.7574], ["O", 0.6647, 0.2341, 0.8808], ["Ti", 0.3407, 0.4161, 0.8272], ["O", 0.3367, 0.2215, 0.8389], ["O", 0.6488, 0.152, 0.5784], ["Ti", 0.6522, 0.9819, 0.596], ["Ti", 0.8168, 0.2034, 0.566], ["Be", 0.934, 0.8369, 0.9119], ["O", 0.5199, 0.0533, 0.803], ["O", 0.3242, 0.5219, 0.563], ["O", 0.7085, 0.8273, 0.5804], ["O", 0.6307, 0.7747, 0.6829], ["O", 0.9699, 0.9355, 0.4844], ["Ti", 0.5881, 0.9123, 0.7009], ["Be", 0.5072, 0.1987, 0.684], ["O", 0.9015, 0.7781, 0.6778], ["Ti", 0.4823, 0.8126, 0.9066], ["O", 0.1539, 0.9416, 0.724], ["Ti", 0.697, 0.5052, 0.612], ["O", 0.722, 0.487, 0.6776], ["O", 0.4484, 0.8892, 0.7391], ["O", 0.9004, 0.5633, 0.8892], ["O", 0.717, 0.5421, 0.9513], ["Be", 0.8138, 0.743, 0.5931], ["O", 0.1866, 0.3442, 0.5966], ["O", 0.3047, 0.304, 0.7655], ["O", 0.4976, 0.9598, 0.6021], ["O", 0.7, 0.0002, 0.6552], ["O", 0.4186, 0.6939, 0.6242], ["O", 0.6482, 0.6089, 0.5667], ["Ti", 0.0824, 0.0852, 0.9188], ["O", 0.8708, 0.1953, 0.625], ["O", 0.1711, 0.3529, 0.6871], ["O", 0.6249, 0.1209, 0.4649], ["O", 0.0055, 0.7751, 0.867], ["O", 0.3329, 0.7378, 0.8992], ["O", 0.5976, 0.7444, 0.8723], ["O", 0.8317, 0.6245, 0.6219], ["O", 0.9615, 0.8545, 0.7719], ["O", 0.2067, 0.5639, 0.6436], ["Be", 0.0133, 0.6543, 0.9024], ["O", 0.15, 0.3698, 0.831], ["O", 0.9009, 0.0283, 0.7085], ["Ti", 0.8574, 0.8619, 0.7273], ["O", 0.5187, 0.204, 0.9568], ["O", 0.6197, 0.6178, 0.4568], ["O", 0.7192, 0.0446, 0.9562], ["O", 0.1166, 0.1229, 0.4607], ["O", 0.497, 0.7439, 0.5366], ["O", 0.8171, 0.2607, 0.7148], ["O", 0.3264, 0.5646, 0.7996], ["Be", 0.4141, 0.953, 0.7915], ["O", 0.0926, 0.965, 0.5651], ["Ti", 0.6865, 0.041, 0.8006], ["O", 0.2867, 0.0898, 0.6132], ["O", 0.2925, 0.7788, 0.4914], ["Ti", 0.5555, 0.2908, 0.6034], ["O", 0.6829, 0.5156, 0.8488], ["O", 0.5522, 0.6606, 0.7751], ["O", 0.7096, 0.4444, 0.7678], ["Ti", 0.606, 0.1103, 0.9198], ["O", 0.8725, 0.3775, 0.9832], ["O", 0.7436, 0.7723, 0.5007], ["Be", 0.2061, 0.2705, 0.7291], ["O", 0.9721, 0.9733, 0.9185], ["O", 0.4717, 0.9503, 0.4927], ["O", 0.0692, 0.0677, 0.6499], ["O", 0.535, 0.2545, 0.7318], ["O", 0.7201, 0.2022, 0.7962], ["O", 0.1104, 0.1212, 0.8587], ["O", 0.7235, 0.3612, 0.586], ["Ti", 0.6924, 0.6012, 0.7933], ["Ti", 0.1615, 0.9668, 0.6196], ["Ti", 0.9495, 0.7331, 0.8148], ["Ti", 0.6825, 0.3503, 0.7189], ["Ti", 0.3587, 0.3842, 0.5252], ["O", 0.9579, 0.3061, 0.5538], ["O", 0.9451, 0.7657, 0.5761], ["O", 0.306, 0.6988, 0.7167], ["Ti", 0.255, 0.2428, 0.6419], ["O", 0.233, 0.5595, 0.9641], ["O", 0.7984, 0.2585, 0.4988], ["O", 0.2126, 0.0314, 0.9527], ["O", 0.3738, 0.3762, 0.9884], ["O", 0.4647, 0.4595, 0.4897], ["Ti", 0.2704, 0.587, 0.9074], ["O", 0.5056, 0.3546, 0.814], ["O", 0.4647, 0.0557, 0.681], ["O", 0.3733, 0.8782, 0.9871], ["O", 0.4174, 0.2724, 0.6477], ["O", 0.5321, 0.4661, 0.6146], ["Be", 0.1278, 0.482, 0.6762], ["Ti", 0.7423, 0.6194, 0.899], ["Be", 0.4144, 0.8301, 0.5067], ["O", 0.7835, 0.7276, 0.8252], ["Ti", 0.286, 0.7221, 0.6597], ["Be", 0.7218, 0.8255, 0.8639], ["O", 0.3698, 0.8278, 0.8114]]}, "definitions": "The barrier for holes is the channel's valence edge less the insulator's, and that for electrons is the insulator's conduction edge less the channel's. By our own rule, the glass's valence edge passes over one filled level for every 20 anions, which in oxides usually puts it 0.2 to 0.7 eV under the highest, and with nitrogen can put it further. Its conduction edge passes over up to as many empty levels that are spread over fewer than ten atoms.", "notes_on_the_results": {"why_null": "Most of this design's stacks have no gap, so charge can cross their interfaces and pin the line-up. The mean barriers are left null, as are those of each stack with no gap."}, "run_times": ["r²SCAN and HSE06 on the channel's crystal in our DFT code (8 atoms): 26 s on 16 vCPUs (Intel Xeon).", "melt, quench and vibrations of the glass with PET-MAD, 6 runs (108 atoms): 2,177 to 2,855 s each on 4 vCPUs (AMD EPYC).", "r²SCAN relaxation of the glass in our DFT code, 6 runs (108 atoms): 207 to 494 s each on 16 vCPUs (Intel Xeon).", "levels of the glass in our DFT code, once with HSE06 and twice with dielectric-dependent PBE0, 6 runs (108 atoms): 280 to 681 s each on 16 vCPUs (AMD EPYC, Intel Xeon).", "melt and quench of the insulator on the channel with PET-MAD, 10 runs (228 atoms): 713 to 1,749 s each on 16 vCPUs (AMD EPYC, Intel Xeon).", "r²SCAN relaxation of the stack in our DFT code, 10 runs (228 atoms): 120 to 302 s each on 16 vCPUs (AMD EPYC, Intel Xeon)."]}